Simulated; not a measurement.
{"formula": "Mg3Pd2Zn9", "space_group": "Immm", "property": "relaxed structure and formation energy", "method": {"name": "r²SCAN", "program": "dft", "known_error": "On alloys and other crystals with few anions or none in our tests, it missed measured formation enthalpies by 0.05 eV per atom and volumes by 1.5% on average. Its competing phases and elements may have used any of our builds. Put on one zero, their energies agreed within 0.13 meV per atom in nine of ten, but about one magnetic run in fifty ended in another state."}, "notes": ["DFT took every step of the relaxation. No distortion of lower symmetry was looked for, except any that an order of spins or orbitals brings, so the crystal may be unstable against one.", "The hull is built from a list of measured and predicted phases of these elements, in the same method. Most of those were relaxed by a learned potential and then loosely by DFT, which in a few left the potential's cell as it was.", "In our tests the cohesive energies of 22 transition metals missed by 0.4 eV per atom on average, and a compound carries its elements' errors in proportion.", "The states at the Fermi level are averaged over about 0.1 eV.", "A label such as Mg1 counts that element's sites, in the structure's order.", "The formation energy is relative to hcp Mg, fcc Pd (ferromagnetic in r²SCAN, unlike the real metal; the moments lower that metal by about 10 meV per Pd atom) and hcp Zn.", "Our list of phases has no other structure of this formula, so none was compared."], "caution": "Some of these results are doubtful; see the notes after them.", "structure": {"cell": {"a": 4.265, "b": 8.562, "c": 12.384}, "sites": [["Mg", "2a", 0, 0, 0], ["Mg", "4i", 0, 0, 0.3066], ["Pd", "4h", 0, 0.1819, 0.5], ["Zn", "2d", 0.5, 0, 0.5], ["Zn", "8l", 0, 0.2697, 0.1235], ["Zn", "8l", 0, 0.3553, 0.3239]], "relaxed_in": "r²SCAN", "before_relaxation": {"source": "a calculated one from the Alexandria database", "space_group": "Immm", "cell": {"a": 4.291, "b": 8.708, "c": 12.605}, "sites": [["Mg", "2a", 0, 0, 0], ["Mg", "4i", 0, 0, 0.309], ["Pd", "4h", 0, 0.18, 0.5], ["Zn", "2d", 0.5, 0, 0.5], ["Zn", "8l", 0, 0.2704, 0.124], ["Zn", "8l", 0, 0.3568, 0.3237]]}}, "values": {"formation_energy_eV_per_atom": -0.212, "energy_above_hull_meV_per_atom": 116, "cohesive_energy_eV_per_atom": 2.11, "band_gap_eV": 0.0, "states_at_fermi_level_per_eV_per_atom": 0.33, "unenhanced_sommerfeld_coefficient_mJ_per_K2_per_mol_of_atoms": 0.78, "density_g_per_cm3": 6.42, "volume_Å3_per_atom": 16.15, "magnetic_order": "none", "dimensions_of_bonding": 3, "is_polar": false, "nearest_neighbours_Å": {"Zn–Zn": 2.47, "Pd–Zn": 2.64, "Mg–Zn": 2.77, "Mg–Pd": 2.86}, "neighbours": {"Mg1": "12 Zn (4 at 2.77 and 8 at 3.29 Å)", "Mg2": "2 Pd at 2.86 Å and 14 Zn at 2.95 to 3.24 Å", "Pd": "8 Zn (4 at 2.64 and 4 at 2.66 Å), 2 Mg at 2.86 Å and 1 Pd at 3.11 Å", "Zn1": "4 Zn at 2.50 Å, 4 Pd at 2.64 Å and 4 Mg at 3.21 Å", "Zn2": "4 Zn (2 at 2.47, 1 at 2.50 and 1 at 2.59 Å), 2 Pd at 2.66 Å and 4 Mg (1 at 2.77, 2 at 3.03 and 1 at 3.24 Å) [1 more Zn at 3.06 Å]", "Zn3": "4 Zn (2 at 2.47, 1 at 2.48 and 1 at 2.59 Å), 1 Pd at 2.64 Å and 5 Mg (2 at 2.95, 1 at 3.05 and 2 at 3.29 Å)"}, "shortest_distances_of_other_pairs_Å": {"Mg–Mg": 3.8}, "lowest_mixture_of_other_formulas": [{"formula": "Mg2PdZn3", "space_group": "R-3m", "share_of_atoms": 0.527, "formation_energy_eV_per_atom": -0.409, "structure_is_from": "Alexandria"}, {"formula": "Pd2Zn11", "space_group": "I-43m", "share_of_atoms": 0.357, "formation_energy_eV_per_atom": -0.261, "structure_is_by_analogy": true}, {"formula": "MgZn2", "space_group": "P6_3/mmc", "share_of_atoms": 0.115, "formation_energy_eV_per_atom": -0.165, "structure_is_from": "the Materials Project"}], "energy_above_that_mixture_meV_per_atom": 116, "lower_form_from_a_second_start": {"space_group": "Immm", "cell": {"a": 4.209, "b": 9.94, "c": 10.562}, "sites": [["Mg", "2a", 0, 0, 0], ["Mg", "4i", 0, 0, 0.2849], ["Pd", "4h", 0, 0.1488, 0.5], ["Zn", "2d", 0.5, 0, 0.5], ["Zn", "8l", 0, 0.2725, 0.1421], ["Zn", "8l", 0, 0.3739, 0.371]]}}, "notes_on_the_results": {"notes": ["Started from a learned potential's guess instead, DFT relaxes the crystal into another form, with space group Immm and 15.78 Å³ per atom, which is 31 meV per atom lower, and which the energy above the hull doesn't count.", "Neighbours in that form: Mg1 has 12 Zn (8 at 2.80 and 4 at 3.10 Å) and 2 Mg at 3.01 Å. Mg2 has 2 Pd at 2.71 Å, 12 Zn (4 at 2.95, 4 at 3.10 and 4 at 3.18 Å) and 1 Mg at 3.01 Å. Pd has 8 Zn (2 at 2.57, 2 at 2.62 and 4 at 2.70 Å), 2 Mg at 2.71 Å and 1 Pd at 2.96 Å. Zn1 has 4 Pd at 2.57 Å, 4 Zn at 2.71 Å and 4 Mg at 3.10 Å. Zn2 has 7 Zn at 2.56 to 3.13 Å, 2 Pd at 2.70 Å and 4 Mg (2 at 3.10 and 2 at 3.18 Å). Zn3 has 5 Zn at 2.51 to 2.72 Å, 1 Pd at 2.62 Å and 4 Mg (2 at 2.80 and 2 at 2.95 Å).", "The other values and the later notes are of the crystal, and not of that form.", "No lower state came from starting with parallel spins."]}, "run_times": {"relaxation_and_ground_state": ["The learned potential PET-MAD, first guess at the structure, which DFT may not use (14 atoms): 13 s on 4 vCPUs (Intel Xeon).", "r²SCAN single point, 6 runs (14 atoms): from 11 s (48 k-points, spin-polarised) to 32 s (135 k-points, spin-polarised, light settings) on 4 vCPUs, summing to 98 s.", "r²SCAN single point, 4 runs (14 atoms): from 7 s (160 k-points, spin-polarised, light settings) to 22 s (375 k-points) on 16 vCPUs, summing to 55 s.", "r²SCAN relaxation, 5 runs (14 atoms): from 7 s (81 k-points, 6 steps) to 29 s (400 k-points, 8 steps) on 16 vCPUs, summing to 97 s.", "r²SCAN single point with band energies (14 atoms, 288 k-points, bands at 193 k-points): 15 s on 16 vCPUs (AMD EPYC).", "Together these used 52 vCPU-minutes."]}}